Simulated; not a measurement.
{"formula": "ZrHg3", "space_group": "Pm-3m", "property": "surface energy and work function", "of": {"face": "(1 1 0)", "termination": "half a plane of Hg, with ZrHg at 1.56 Å beneath it as cut"}, "method": {"name": "r²SCAN on a slab", "program": "dft", "known_error": "In our r²SCAN tests, work functions were 0.2 eV too low on average and up to 0.7 (37 faces of 16 crystals), and five elements' mean surface energies within 21% of measurement; compounds' are untested."}, "notes": ["The surface stress is rough: in our test on one face of a metal, it went from 0.8 to 1.9 N/m with the mesh and the thickness.", "The cut leaves half of one plane on each side, and a face that ends in a whole plane can have very different values.", "The cut breaks 29.1 Hg–Hg (3.12 Å) and 21.8 Zr–Hg (3.12 Å) bonds per nm², for the two new faces together.", "The slab is bare and stoichiometric. A learned potential (PET-OMat) chose its cut and starting positions, from which r²SCAN relaxed it. A reconstruction may have been missed, and no other thickness was tried.", "The values leave out spin–orbit coupling."], "caution": "The crystal's structure or ground state is in some doubt; see the notes after the results.", "values": {"surface_energy_J_per_m2": 0.99, "work_function_eV": 4.17, "tensile_surface_stress_averaged_over_directions_N_per_m": 0.9, "outer_atoms_move_out_from_slab_middle_A": {"Hg": -0.11}}, "structure": {"cell": {"a": 4.409}, "sites": [["Zr", "1a", 0, 0, 0], ["Hg", "3c", 0, 0.5, 0.5]], "relaxed_in": "r²SCAN", "starting_structure": "a measured one from the Crystallography Open Database", "slab": {"atoms": 20, "thickness_A": 15.6, "surface_cell": {"a": 4.41, "b": 6.23, "gamma": 90.0}}}, "ground_state": {"method": "r²SCAN", "program": "dft", "energy_above_hull_meV_per_atom": 6, "magnetic_order": "none"}, "notes_on_the_results": {"notes": ["Another cut of this face gives 1.11 J/m², as the mean of its two sides.", "The remaining notes are on the crystal's structure and ground state.", "Learned potentials relaxed some other structures of this formula and put them higher, and DFT didn't calculate them, so one may still be lower."]}, "run_times": {"this_property": ["The learned potential PET-OMat, first guess at the structure, which DFT may not use (4 atoms): 6 s on 4 vCPUs (AMD EPYC).", "The learned potential PET-OMat, screening and relaxations of candidate slabs, 3 runs (at most 112 atoms): from 25 s (1 face) to 1.9 min (9 faces) on 16 vCPUs (Intel Xeon), summing to 2.7 min.", "r²SCAN relaxation in a fixed cell, 5 runs (cell with vacuum): from 18 s (24 atoms, 36 k-points, 4 steps) to 55 s (20 atoms, 54 k-points, 5 steps) on 16 vCPUs, summing to 3.2 min.", "r²SCAN single point, 5 runs (cell with vacuum): from 14 s (24 atoms, 81 k-points) to 38 s (20 atoms, 117 k-points) on 16 vCPUs (AMD EPYC), summing to 2.2 min.", "r²SCAN single point, 4 runs: from 19 s (4 atoms, 2,535 k-points) to 46 s (4 atoms, 2,457 k-points) on 4 vCPUs (Intel Xeon), summing to 2.3 min.", "Together these used 2.3 vCPU-hours.", "These runs were for 5 cuts of its faces together."]}}